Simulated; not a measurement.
{"material": "ZrOs₂ on 4H-SiC(000-1)", "family": "contacts to silicon carbide", "design": {"semiconductor": "4H-SiC", "face": "(000-1)", "contact": "ZrOs2"}, "name": "ZrOs₂ on 4H-SiC(000-1)", "semiconductor": "4H-SiC", "semiconductor_face": "(000-1)", "contact": "ZrOs2", "contact_structure": "relaxed from COD 1539255", "contact_space_group": "P6_3/mmc", "spin": "none, so any magnetic order is left out", "terminating_element": null, "segregated_element": null, "method": "Periodic cells of alternating semiconductor and contact, each with two interfaces and its own orientation of the contact, which takes the strain. The learned potential PET-MAD chose each cell's endings and arrangement. Our DFT code then relaxed all but the semiconductor's middle in r²SCAN (PAW, 480 eV). A barrier joins r²SCAN's Fermi level to the bulk's HSE06 band edges through the electrostatic potential in that middle, with spin–orbit coupling in the valence edge. It is the named face's, and the interface energy is the mean of that face's and the opposite one's. The interface energy is against the bulk semiconductor and the strained contact, whose strain energy is the learned potential's, at the chemical potentials given, which are in the middle of any range that is left free, and against the pure element for any added atoms. That with no reservoir has each cell at the potentials that favour it least, of those that the two crystals allow. A relaxation has settled once its forces are under 0.12 eV/Å and the next step promises under 0.03 eV, or once they are under 0.35 eV/Å and two steps have gained under 0.03 eV.", "check_against_measurements": {"summary": "This method failed its comparison with measurements on such contacts. Against 8 published barriers of cleanly laid or reacted contacts on bare 6H-SiC, it was 0.39 eV off (root mean square), and 0.18 eV too high on average. Seven more, on oxygen-covered 3C-SiC, were 0.71 eV too low. Over all 15, the difference between two contacts was 0.51 eV off, which is worse than the 0.41 eV of predicting none, and had the right sign in only 12 of 23 pairs that differ by 0.2 eV or more. Most compounds, and interface energies, are unchecked. The calculated gaps are 0.11 to 0.14 eV under the measured ones in Hara's thesis (Kyoto University). So these values are this method's, and aren't known to be a real contact's.", "properties": {}}, "notes": ["with one cell, the barrier is that of the arrangement found, and another search could give a different one", "on this polar face the barrier is rough, as the potential's slope in the semiconductor's middle is followed in a straight line to the face", "every interface is clean and at 0 K; the search lets the outer 3 to 4 Å of each crystal mix, which for a reactive metal can take up most or all of the contact, as that may be only 11 Å thick", "the search is short and can miss the lowest arrangement, and the barriers have no image lowering or band bending", "the k-mesh is shifted to leave out the zone's centre, so states at a band's very edge aren't sampled; a negative barrier means that the Fermi level lies in the band, and its size is rough", "VASP supplied the band edges' small steps from the k-mesh to the true extrema, and the spin–orbit shift", "the search could add or remove outer atoms, so the element that meets the contact needn't be the one that usually ends this face"], "electron_barrier_eV": 1.84, "hole_barrier_eV": 1.3, "hse06_band_gap_eV": 3.14, "interface_energy_J_per_m2": 1.05, "interface_energy_with_no_reservoir_J_per_m2": 2.04, "values_are": "means over the cells", "cells_without_a_result": 0, "barrier_standard_error_eV": 0.27, "barrier_standard_error_is": "from the 0.27 eV by which such a contact's cells usually scatter", "chemical_potentials_against_the_elements_eV": {"Si": -0.36, "C": -0.36, "Zr": -0.65, "Os": -0.32}, "cells": [{"contact_face": "(0001)", "contact_strains_percent": [2.5, 2.5], "area_angstrom2": 24.6, "formula": "C27Os17Si31Zr11", "electron_barrier_eV": 1.84, "hole_barrier_eV": 1.3, "interface_energy_J_per_m2": 1.05, "rough_electron_barrier_at_the_opposite_face_eV": 1.13, "k_mesh": [6, 6, 1], "largest_force_eV_per_angstrom": 0.057, "relaxation_settled": true, "thickest_mixed_layer_angstrom": 1.0, "contact_atoms": 28, "contact_atoms_over_3.6_angstrom_from_the_semiconductors": 21, "structure_from_the_learned_potential": {"lattice_angstrom": [[4.614, 2.664, 0.0], [-4.614, 2.664, 0.0], [-0.755, -1.324, 44.99]], "species": ["Os", "Os", "Os", "Zr", "Os", "Zr", "Si", "Si", "Si", "C", "C", "C", "Si", "Si", "Si", "C", "C", "C", "Si", "Si", "Si", "C", "C", "C", "Si", "Si", "Si", "C", "C", "C", "Si", "Si", "Si", "C", "C", "C", "Si", "Si", "Si", "C", "C", "C", "Si", "Si", "Si", "C", "C", "C", "Si", "Si", "Si", "C", "C", "C", "Si", "Si", "Si", "C", "C", "C", "Si", "Si", "Zr", "Si", "Si", "Zr", "Os", "Zr", "Os", "Os", "Os", "Zr", "Os", "Zr", "Os", "Os", "Os", "Zr", "Os", "Zr", "Os", "Os", "Os", "Zr", "Os", "Zr"], "cartesian_positions_angstrom": [[2.325, 2.24, -14.717], [-2.306, 2.206, -14.723], [-0.019, 0.912, -14.718], [0.001, 3.562, -13.097], [-3.076, 3.557, -12.51], [-1.537, 0.895, -12.407], [-4.484, 2.66, -10.424], [-1.596, 2.78, -10.424], [1.469, 2.559, -10.424], [3.076, 3.554, -9.902], [0.0, 3.554, -9.799], [-3.075, 3.555, -9.617], [3.075, 3.555, -7.935], [0.001, 3.553, -7.883], [-3.075, 3.554, -7.786], [-0.02, 1.781, -7.259], [3.09, 1.794, -7.259], [1.544, 4.423, -7.259], [-0.011, 1.78, -5.353], [1.541, 4.43, -5.352], [-1.53, 4.452, -5.352], [1.539, 0.889, -4.738], [-1.538, 0.891, -4.718], [-0.001, 3.553, -4.725], [1.538, 0.888, -2.832], [-1.538, 0.888, -2.832], [0.0, 3.552, -2.832], [-1.538, 2.664, -2.209], [0.0, 0.0, -2.209], [1.538, 2.664, -2.209], [-1.538, 2.664, -0.315], [0.0, 0.0, -0.315], [1.538, 2.664, -0.315], [1.538, 0.888, 0.315], [-1.538, 0.888, 0.315], [0.0, 3.552, 0.315], [1.538, 0.888, 2.203], [-1.538, 0.888, 2.203], [0.0, 3.552, 2.203], [0.0, 1.776, 2.826], [1.538, 4.44, 2.826], [-1.538, 4.44, 2.826], [-0.001, 1.776, 4.722], [1.538, 4.439, 4.723], [-1.537, 4.439, 4.723], [1.536, 0.888, 5.351], [-1.538, 0.886, 5.355], [0.001, 3.551, 5.356], [1.534, 0.888, 7.24], [3.076, 3.545, 7.247], [0.003, 3.549, 7.247], [-1.543, 2.662, 7.853], [-4.611, 2.66, 7.877], [1.54, 2.659, 7.878], [-1.583, 2.686, 9.736], [-4.576, 2.678, 9.783], [1.543, 2.62, 9.786], [-0.006, 3.542, 10.349], [-1.534, 0.892, 10.352], [-3.073, 3.543, 10.445], [-1.334, 1.212, 12.178], [-0.168, 3.246, 12.183], [-3.064, 3.55, 12.866], [1.586, 3.51, 13.822], [3.804, 2.232, 13.824], [-0.749, 2.238, 15.13], [-3.79, 2.288, 15.531], [2.319, 2.221, 16.164], [-0.012, 3.52, 17.674], [-0.006, 0.956, 17.682], [-2.226, 2.232, 17.683], [2.33, 2.242, 19.224], [-3.822, 2.241, 19.788], [-0.745, 2.241, 20.336], [1.593, 3.511, 21.877], [1.587, 0.966, 21.876], [3.793, 2.238, 21.878], [-0.752, 2.242, 23.414], [-3.831, 2.242, 23.972], [2.324, 2.241, 24.533], [-2.213, 2.237, 26.07], [-0.021, 3.511, 26.07], [-0.015, 0.973, 26.069], [2.326, 2.241, 27.628], [-3.826, 2.24, 28.123], [-0.751, 2.241, 28.78]]}, "structure_relaxed_in_r2scan": {"lattice_angstrom": [[4.614, 2.664, 0.0], [-4.614, 2.664, 0.0], [-0.762, -1.321, 45.011]], "species": ["Os", "Os", "Os", "Zr", "Os", "Zr", "Si", "Si", "Si", "C", "C", "C", "Si", "Si", "Si", "C", "C", "C", "Si", "Si", "Si", "C", "C", "C", "Si", "Si", "Si", "C", "C", "C", "Si", "Si", "Si", "C", "C", "C", "Si", "Si", "Si", "C", "C", "C", "Si", "Si", "Si", "C", "C", "C", "Si", "Si", "Si", "C", "C", "C", "Si", "Si", "Si", "C", "C", "C", "Si", "Si", "Zr", "Si", "Si", "Zr", "Os", "Zr", "Os", "Os", "Os", "Zr", "Os", "Zr", "Os", "Os", "Os", "Zr", "Os", "Zr", "Os", "Os", "Os", "Zr", "Os", "Zr"], "cartesian_positions_angstrom": [[2.368, 2.202, -14.722], [-2.339, 2.188, -14.729], [-0.016, 0.947, -14.733], [0.006, 3.554, -13.189], [-3.076, 3.551, -12.52], [-1.54, 0.892, -12.409], [-4.482, 2.654, -10.433], [-1.595, 2.785, -10.433], [1.462, 2.558, -10.433], [3.076, 3.554, -9.907], [-0.001, 3.554, -9.778], [-3.076, 3.555, -9.607], [3.076, 3.554, -7.937], [-0.0, 3.554, -7.88], [-3.076, 3.554, -7.786], [-0.02, 1.78, -7.251], [3.088, 1.794, -7.252], [1.545, 4.423, -7.252], [-0.013, 1.779, -5.352], [1.542, 4.428, -5.352], [-1.53, 4.451, -5.352], [1.538, 0.889, -4.736], [-1.538, 0.889, -4.715], [-0.0, 3.552, -4.723], [1.538, 0.888, -2.832], [-1.538, 0.888, -2.832], [0.0, 3.552, -2.832], [-1.538, 2.664, -2.209], [0.0, 0.0, -2.209], [1.538, 2.664, -2.209], [-1.538, 2.664, -0.315], [0.0, 0.0, -0.315], [1.538, 2.664, -0.315], [1.538, 0.888, 0.315], [-1.538, 0.888, 0.315], [0.0, 3.552, 0.315], [1.538, 0.888, 2.203], [-1.538, 0.888, 2.203], [0.0, 3.552, 2.203], [0.0, 1.776, 2.826], [1.538, 4.44, 2.826], [-1.538, 4.44, 2.826], [0.002, 1.777, 4.722], [1.54, 4.44, 4.723], [-1.534, 4.44, 4.723], [1.539, 0.89, 5.348], [-1.535, 0.887, 5.351], [0.004, 3.552, 5.353], [1.54, 0.891, 7.237], [3.081, 3.549, 7.242], [0.009, 3.554, 7.246], [-1.536, 2.665, 7.846], [-4.607, 2.666, 7.869], [1.548, 2.663, 7.872], [-1.576, 2.691, 9.731], [-4.577, 2.689, 9.776], [1.546, 2.63, 9.782], [-0.002, 3.555, 10.33], [-1.532, 0.9, 10.358], [-3.069, 3.551, 10.44], [-1.314, 1.258, 12.177], [-0.147, 3.287, 12.159], [-3.082, 3.53, 12.887], [1.586, 3.496, 13.84], [3.781, 2.225, 13.838], [-0.769, 2.211, 15.167], [-3.814, 2.266, 15.583], [2.318, 2.224, 16.197], [-0.02, 3.495, 17.718], [-0.015, 0.937, 17.696], [-2.254, 2.231, 17.697], [2.324, 2.229, 19.248], [-3.829, 2.226, 19.799], [-0.763, 2.234, 20.363], [1.578, 3.499, 21.89], [1.592, 0.972, 21.887], [3.802, 2.24, 21.893], [-0.761, 2.229, 23.44], [-3.836, 2.228, 23.98], [2.327, 2.234, 24.539], [-2.226, 2.25, 26.076], [-0.01, 3.496, 26.084], [-0.023, 0.962, 26.083], [2.331, 2.245, 27.63], [-3.819, 2.25, 28.14], [-0.752, 2.241, 28.739]]}}], "notes_on_the_results": {"notes": ["the search could add or remove atoms at the chemical potentials given, as if from a reservoir, and the interface energy includes what that gained; had the two crystals been their only source, with pure elements left over, the same cells would give 2.04 J/m², or less if those elements reacted in turn"]}, "run_times": ["structure search with the learned potential PET-MAD (86 atoms): 311 s on 16 vCPUs (AMD EPYC).", "r²SCAN relaxation in our DFT code (86 atoms): 182 s on 16 vCPUs (Intel Xeon).", "r²SCAN single point in our DFT code (86 atoms): 531 s on 16 vCPUs (Intel Xeon)."]}